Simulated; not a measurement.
{"formula": "Ti6C2O2N", "space_group": "C2/m", "property": "orbital make-up of the electronic states", "method": {"name": "r²SCAN, with Löwdin's projections of the states", "program": "our DFT code", "known_error": "In our tests on 61 crystals, our DFT code and VASP agreed within 0.05 eV on a centre and 1 point on a share nine times in ten, but another choice of orbitals often changes a share by 10 to 60% of itself, and typically moves a centre by 0.1 eV, or by 0.3 for an early metal's d and 0.7 for a metal's p."}, "notes": ["Our DFT code projects the states on free atoms' orbitals, made orthogonal by Löwdin's method, and our own script averages over energy, so counts and shares are approximate.", "A shell's centre is the mean energy of the middle 80% of its filled states, over all its element's atoms, and its marks are the means around their 10% and 90% points. Its count includes its share of the bonds, so a formally empty shell has one too.", "What a shell has below the lowest energy that is counted, as in the 2s bands of N, O and F, is left out, so its count can be short.", "Energies are from the Fermi level, and states are counted down to −12 eV. A shell may have gaps between its marks, so its centre is a mean and needn't be a level. Weight in a distant band can pull a mark far out, and the centre too.", "Densities of states are of both spins, and are converged to about 5%, except beside narrow peaks and in dips. Those at the Fermi level are averaged over about 0.1 eV, so beside a steep edge they take in its tail.", "The rest of the states lies in shells that aren't named, such as most elements' outer s, or in no orbital, as between the atoms. Most metals' empty p shells aren't projected on, so their neighbours' counts and shares take in part of that weight."], "values": {"filled_shells": {"Ti 3d": {"electrons_per_atom": 2.7, "centre_eV": -3.21, "lower_mark_eV": -7.4, "upper_mark_eV": -0.5}, "C 2p": {"electrons_per_atom": 3.4, "centre_eV": -4.15, "lower_mark_eV": -5.7, "upper_mark_eV": -3.3}, "O 2p": {"electrons_per_atom": 5.0, "centre_eV": -7.35, "lower_mark_eV": -8.1, "upper_mark_eV": -5.5}, "N 2p": {"electrons_per_atom": 4.1, "centre_eV": -5.68, "lower_mark_eV": -6.7, "upper_mark_eV": -4.3}}, "states_at_the_fermi_level_per_eV_per_atom": 0.47, "mean_states_per_eV_per_atom_in_ranges_from_the_fermi_level": {"−1.5 to 0 eV": 0.33, "−0.3 to 0 eV": 0.38, "0 to 0.3 eV": 0.53, "0 to 1.5 eV": 0.64}, "shares_at_the_fermi_level_percent": {"Ti 3d": 90, "C 2p": 3, "O 2p": 3, "N 2p": 2, "the rest": 3}, "states_at_the_fermi_level_per_eV_per_atom_of_its_element": {"Ti 3d": 0.77, "C 2p": 0.069, "O 2p": 0.069, "N 2p": 0.078}}, "structure": {"cell": {"a": 5.258, "b": 9.045, "c": 5.212, "beta": 109.54}, "sites": [["Ti", "4i", 0.2502, 0, 0.7705], ["Ti", "8j", 0.2427, 0.1708, 0.2375], ["C", "4g", 0, 0.3336, 0], ["O", "4h", 0, 0.1654, 0.5], ["N", "2a", 0, 0, 0]], "relaxed_in": "r²SCAN", "starting_structure": "a calculated one from the Alexandria database"}, "ground_state": {"method": "r²SCAN", "program": "our DFT code", "energy_above_hull_meV_per_atom": 9, "magnetic_order": "none"}, "notes_on_the_results": {"notes": ["Within 1.5 eV of the Fermi level the density of states, per eV and atom and averaged over about 0.1 eV, is highest (1.08) at the upper end of that range. Within 1.5 eV of the Fermi level it is lowest (0.26) at the lower end of that range."]}, "run_times": {"this_property": ["Our DFT code, r²SCAN single point with density of states (11 atoms, 448 k-points, 3,150-point k-mesh for the density of states): 32 s on 16 vCPUs (AMD EPYC)."]}}